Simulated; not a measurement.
{"formula": "C6H14N2O2Si", "space_group": "P-1", "property": "effective masses", "method": {"name": "r²SCAN+rVV10 without spin–orbit coupling or phonons, as the bare bands' conductivity masses, averaged over each edge's carriers at 300 K", "program": "The DFT code and BoltzTraP2 26.3.1"}, "notes": ["A carrier's mass is the harmonic mean over directions.", "The distance to the next band is the least at one k-point, among the states within 0.1 eV of the edge.", "Coordinates of k are in the reciprocal axes of the conventional cell.", "The remaining notes are on the crystal's structure and ground state.", "In a crystal of molecules, the gap in r²SCAN+rVV10 was typically 35 to 45% narrower than by G₀W₀ in our tests."], "caution": "Some of these results are doubtful; see the notes after them.", "structure": {"cell": {"a": 6.889, "b": 7.248, "c": 10.456, "alpha": 90.79, "beta": 83.31, "gamma": 63.66}, "sites": [["N", "2i", 0.0713, 0.2193, 0.3862], ["N", "2i", 0.3146, 0.3447, 0.0206], ["H", "2i", -0.0343, 0.7649, 0.0493], ["H", "2i", 0.0768, 0.3202, 0.6854], ["H", "2i", 0.1366, 0.0593, 0.6612], ["H", "2i", 0.1929, 0.7263, 0.1272], ["H", "2i", 0.1858, 0.5833, 0.7748], ["H", "2i", 0.1649, 0.8359, 0.9749], ["H", "2i", 0.2706, 0.7859, 0.3959], ["H", "2i", 0.2638, 0.0158, 0.1342], ["H", "2i", 0.2991, 0.5318, 0.3993], ["H", "2i", 0.3144, 0.1491, 0.5779], ["H", "2i", 0.3175, 0.6582, 0.5415], ["H", "2i", 0.403, 0.3329, 0.7851], ["H", "2i", 0.445, 0.5566, 0.8014], ["H", "2i", 0.4027, 0.9558, 0.8287], ["Si", "2i", 0.3564, 0.1353, 0.1972], ["C", "2i", 0.0059, 0.2392, 0.5074], ["C", "2i", 0.1406, 0.7228, 0.0333], ["C", "2i", 0.1447, 0.1894, 0.613], ["C", "2i", 0.2351, 0.6795, 0.4562], ["C", "2i", 0.262, 0.5133, 0.9654], ["C", "2i", 0.328, 0.4936, 0.8231], ["O", "2i", 0.2416, 0.3795, 0.1576], ["O", "2i", 0.3043, 0.1422, 0.3568]], "relaxed_in": "r²SCAN+rVV10", "starting_structure": "a measured one from the Crystallography Open Database"}, "values": {"electron_mass_mₑ": 2.3, "electron_masses_by_direction_mₑ": {"at 9° from [10−1]": 1.7, "at 12° from [1−10]": 2.1, "at 16° from [111]": 4.2}, "electron_density_of_states_mass_mₑ": 2.2, "effective_density_of_conduction_states_at_300_K_per_cm3": 8.1e+19, "conduction_bottom_at": "zone-boundary point k = (0, 0.5, 0)", "distance_to_the_next_conduction_band_eV": 0.16, "hole_mass_mₑ": 11, "hole_masses_by_direction_mₑ": {"at 17° from b": 6.0, "at 15° from [1−11]": 17, "at 14° from [1−1−1]": 24}, "hole_density_of_states_mass_mₑ": 11, "effective_density_of_valence_states_at_300_K_per_cm3": 8.6e+20, "valence_top_at": "zone-boundary point k = (0.5, 0.5, 0.5)", "distance_to_the_next_valence_band_eV": 0.1}, "ground_state": {"method": "r²SCAN+rVV10", "program": "dft", "energy_above_hull_meV_per_atom": 368, "magnetic_order": "none"}, "notes_on_the_results": {"notes": ["The remaining notes are on the crystal's structure and ground state.", "Its volume ends 8% smaller than in the measured structure from which it began. The calculation leaves out thermal and zero-point expansion."], "on_the_method": {"known_error": "We have no test on crystals of molecules or on bands as narrow as its holes', whose masses depend strongly on the functional, and whose real carriers often hop as small polarons."}}, "run_times": {"this_property": ["r²SCAN+rVV10 single point with band energies, 6 runs (50 atoms, 24 k-points): from 6 s (bands at 1 k-point) to 29 s (bands at 320 k-points) on 16 vCPUs (AMD EPYC), summing to 1.9 min.", "BoltzTraP2, band interpolation and Boltzmann transport (50 atoms, 7 bands, 394 irreducible k-points): 5 s on 4 vCPUs (AMD EPYC).", "Together these used 30 vCPU-minutes."]}}